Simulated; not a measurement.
{"formula": "MnO(OH)", "space_group": "P2_1/c", "property": "magnetic ground state among collinear orders", "method": {"name": "r²SCAN+U (U = 1.7 eV on Mn)", "program": "dft", "known_error": "On oxides and halides with a U in our tests, it told rightly whether a magnet has a net moment or is an antiferromagnet in 158 of 184, missed measured ordered moments by 0.3 μB on average, and gave an order to 10 of 11 that really have none. Its competing phases and elements may have used one too. Put on one zero, their energies agreed within 0.13 meV per atom in nine of ten, but about one magnetic run in fifty ended in another state."}, "notes": ["The moments are spins alone, and a site's is that within a sphere whose radius is about 0.4 of its atom's shortest bond.", "In our tests on oxides, the gap in r²SCAN with a U missed measured ones by 0.5 eV on average, and was about as often too wide as too narrow."], "caution": "Some of these results are doubtful; see the notes after them.", "values": {"magnetic_order": "antiferromagnetic", "kind_of_order_is_decided_in_this_method": true, "net_moment_μB_per_formula_unit": 0.0, "site_moments_μB": {"Mn": [3.33, -3.33, 3.28, -3.28]}, "list_of_orders": [{"order": "the ground state's order (spins opposed in all of the Mn–Mn pairs at 2.83 Å, all at 3.01 Å, none at 4.36 Å, none at 5.29 Å, all at 5.32 Å and half at 5.50 Å)", "energy_meV_per_magnetic_atom": -32}, {"order": "spins opposed in all of the Mn–Mn pairs at 2.83 Å, all at 3.01 Å, all at 4.36 Å, none at 5.29 Å, none at 5.32 Å and none at 5.50 Å", "energy_meV_per_magnetic_atom": -31}, {"order": "spins opposed in all of the Mn–Mn pairs at 2.83 Å, all at 3.01 Å, none at 4.36 Å, all at 5.29 Å, all at 5.32 Å and half at 5.50 Å", "energy_meV_per_magnetic_atom": -31}, {"order": "spins opposed in all of the Mn–Mn pairs at 2.83 Å, all at 3.01 Å, all at 4.36 Å, none at 5.29 Å, none at 5.32 Å and all at 5.50 Å", "energy_meV_per_magnetic_atom": -31}, {"order": "parallel spins", "energy_meV_per_magnetic_atom": 0}]}, "structure": {"cell": {"a": 5.308, "b": 5.3, "c": 5.315, "beta": 114.16}, "sites": [["Mn", "4e", 0.2362, 0.012, 0.2463], ["O", "4e", 0.1252, 0.1253, 0.8798], ["O", "4e", 0.3746, 0.6228, 0.1285], ["H", "4e", 0.2816, 0.5253, 0.2307]], "relaxed_in": "r²SCAN+U (U = 1.7 eV on Mn)", "starting_structure": "a measured one from the Crystallography Open Database"}, "ground_state": {"method": "r²SCAN+U", "program": "dft", "energy_above_hull_meV_per_atom": 0}, "notes_on_the_results": {"notes": ["By their coarse meshes of k-points, the list's energies can be several meV off.", "Spins are opposed in all of the Mn–Mn pairs at 2.79 Å and in all at 2.99 Å. The spins form (101) layers 1.4 Å apart, two up and two down.", "This is the lowest state found from 14 collinear starts. The list's distances and energies, per Mn, are from rougher runs with fewer k-points, on the structure relaxed from parallel spins. With the two compared states relaxed and with the full k-points, this state lies 37 meV per Mn below parallel spins. The list leaves out further states, from −28 up.", "In its magnetic order, a distortion shifts atoms by up to 0.02 Å, which is averaged out in the structure that is given.", "The electrons with a U may settle in several states, and this is the lowest that a search found in this cell."]}}